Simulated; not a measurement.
{"formula": "NpCl6", "space_group": "R-3", "property": "relaxed structure and formation energy", "method": {"name": "r²SCAN+rVV10", "program": "dft", "known_error": "On compounds of Pa to Cm in our tests, with or without rVV10, it missed over 50 measured formation enthalpies by 0.07 to 0.08 eV per atom and 147 volumes by 2.2% on average."}, "notes": ["A learned potential took the relaxation's first steps, and DFT finished it. No distortion of lower symmetry was looked for, except any that an order of spins or orbitals brings, so the crystal may be unstable against one.", "The values with spin–orbit coupling rest on a further run, with no atom moved and the spins started along c. All the others leave it out. With Pa to Cm we haven't tested the coupling's effect on the formation energy against measurement, and it can differ much between functionals and between programs.", "The hull is built from a list of measured and predicted phases of these elements, in the same method. Most of those were relaxed by a learned potential and then loosely by DFT, which in a few left the potential's cell as it was.", "In our tests the cohesive energies of Th to Cm missed by up to 1 eV per atom.", "The cohesive energy is relative to free atoms, and not to free molecules.", "The formation energy is relative to α-Np and Cl₂ molecules.", "A partly filled 5f shell has several states in r²SCAN, and a calculation can end in one that is up to 0.1 eV per atom above the lowest, with another gap and another ranking of the magnetic orders.", "The moments on neptunium are the spins alone, without the orbital moment, which opposes the spin and is usually as large or larger. The real moments on neptunium, and their order, may be quite different, or they may vanish.", "Neptunium has no stable isotope, so this crystal is radioactive.", "Its gap is called direct or indirect in the zone of the magnetic cell, which is twice as large as the crystal's primitive cell and folds its bands. r²SCAN puts the filled 5f levels of neptunium too high and the empty ones too low, so the real gap may be much wider than r²SCAN's, as it was by 1.5 to 2 eV in our tests of three dioxides.", "With spin–orbit coupling a gap in r²SCAN+rVV10 is usually too narrow, so it needn't be nearer the real one than the gap without.", "r²SCAN+rVV10 can choose the wrong magnetic order, or give one to a crystal that really has none."], "caution": "Some of these results are doubtful; see the notes after them.", "structure": {"cell": {"a": 6.28, "c": 17.398}, "sites": [["Np", "3a", 0, 0, 0], ["Cl", "18f", 0.0184, 0.3476, 0.585]], "relaxed_in": "r²SCAN+rVV10", "before_relaxation": {"source": "a calculated one, made by putting other elements into a structure from the Materials Project or the Crystallography Open Database and relaxing it with the learned potential PET-OMat", "space_group": "R-3", "cell": {"a": 6.966, "c": 19.33}, "sites": [["Np", "3a", 0, 0, 0], ["Cl", "18f", 0.0276, 0.4024, 0.5931]]}}, "values": {"formation_energy_eV_per_atom": -1.637, "energy_above_hull_meV_per_atom": 0, "cohesive_energy_eV_per_atom": 3.46, "band_gap_eV": 1.84, "gap_is_direct": false, "least_direct_gap_eV": 1.92, "density_g_per_cm3": 3.77, "volume_Å3_per_atom": 28.3, "magnetic_order": "antiferromagnetic", "kind_of_order_is_decided_in_this_method": true, "net_moment_μB_per_formula_unit": 0.0, "formation_energy_with_spin_orbit_eV_per_atom": -1.667, "band_gap_with_spin_orbit_eV": 1.72, "dimensions_of_bonding": 0, "is_polar": false, "nearest_neighbours_Å": {"Np–Cl": 2.45}, "neighbours": {"Np": "6 Cl at 2.45 Å [NpCl₆ octahedron]", "Cl": "1 Np at 2.45 Å"}, "lowest_mixture_of_other_formulas": [{"formula": "NpCl4", "space_group": "I4_1/a", "share_of_atoms": 0.714, "formation_energy_eV_per_atom": -2.186, "structure_is_by_analogy": true}, {"formula": "Cl2", "space_group": "Cmce", "share_of_atoms": 0.286, "formation_energy_eV_per_atom": -0.207, "structure_is_from": "the Materials Project"}], "energy_above_that_mixture_meV_per_atom": -16}, "notes_on_the_results": {"notes": ["The lowest orders that were compared lie within 1 meV per magnetic atom of each other, so in this method the crystal would order only below about 10 K, if at all, unless other pairs of spins couple more strongly.", "The strongest bonds, judged by their lengths, form separate NpCl₆ groups, and the shortest contact between those is Cl–Cl at 3.59 Å.", "The NpCl₄ in the mixture lies 5 meV per atom below a measured form, which is in space group I4_1/amd (COD 4031207).", "Another structure of this formula, one built by analogy with a form of UCl₆, in space group P-3m1, is level with the crystal, and has nearly the same volume."]}, "run_times": {"relaxation_and_ground_state": ["r²SCAN+rVV10 single point, 9 runs: from 22 s (7 atoms, 50 k-points, light settings) to 59 s (7 atoms, 50 k-points, spin-polarised) on 4 vCPUs (Intel Xeon), summing to 6.8 min.", "r²SCAN+rVV10 single point, 16 runs (spin-polarised): from 11 s (7 atoms, 128 k-points, light settings) to 61 s (14 atoms, 64 k-points, light settings) on 16 vCPUs (Intel Xeon), summing to 6.8 min.", "r²SCAN+rVV10 relaxation, 4 runs (spin-polarised): from 29 s (7 atoms, 4×4×4 k-mesh, 2 steps) to 2.1 min (7 atoms, 50 k-points, 10 steps) on 16 vCPUs (Intel Xeon), summing to 4.2 min.", "r²SCAN+rVV10 single point with band energies, 4 runs (14 atoms, spin-polarised): from 40 s (25 k-points, bands at 10 k-points) to 52 s (108 k-points, bands at 55 k-points) on 16 vCPUs (Intel Xeon), summing to 3.2 min.", "r²SCAN+rVV10+SOC single point with band energies, 2 runs (14 atoms, 25 k-points): 2.0 min (bands at 10 k-points) and 10 min (with a search for the band edges over many further k-points) on 16 vCPUs (Intel Xeon).", "Together these used 7.5 vCPU-hours."]}}